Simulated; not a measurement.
{"material": "Au(001) on La₂SiO₅(100) (X1 oxyorthosilicate structure)", "family": "metal films on oxides and halides", "design": {"metal": "Au(001)", "substrate": "La2SiO5(100)"}, "interface": "Au(001) on La₂SiO₅(100) (X1 oxyorthosilicate structure)", "metal_structure": "fcc", "model": "A clean film on a clean face, at 0 K. It is strained to a common cell with at least six of its atoms to a layer, and never to a smaller one or a multiple of that, even where the two lattices match, so it usually meets the face at many different sites. The work of adhesion is the work to part them, or twice the metal's surface energy if that is less. The contact angle follows from it by the Young–Dupré equation.", "method": "r²SCAN+rVV10 with PAW at 450 eV, in the DFT code. The learned potential PET-MAD searched for the face's reconstruction and the film's placing, and DFT relaxed the lowest that it found, with the ceramic's lower half held and the film's outer layers rigid. There is no dipole correction. Each material's crystal and surface energy, and an insulator's band edges, were calculated once beforehand, and aren't among this design's timed runs.", "check_against_measurements": {"summary": "The work of adhesion was compared with published wetting, mostly read at second hand (Harding 1970, Ogino 1973, Li 1992, Gladkikh 2015, and others). Nearly all is of liquid drops, whose works were divided by 0.78, the median ratio of the liquids' measured tensions to the calculated surface energies. On 46 pairs, changes were 0.73 J/m² off, against 0.84 for predicting none, but changes of substrate alone were no better than predicting none, and Fe, Co and Ni on silica came out about 1 J/m² too low. So the least change is supported only for a change of metal. A single contact angle, fitted to all pairs, does better, at 0.60. Pairs that reacted in the laboratory were left out, though some are allowed here, such as Ti on MgO. The angle was not scored, and the height and the barrier are unchecked. Three pairs that were found later, on Y₂O₃ and BaTiO₃, were missed by 0.4 to 0.6 J/m², and leave those figures nearly as they are. Only 16 of the listed crystals were compared, so the rest are unchecked, as are films of Sb, Bi and compounds.", "properties": {"work of adhesion": {"bar": "missed, with an error in a change of 0.73 J/m² where at most 0.45 was allowed, and 73% of signs right where 80% were needed", "least_change_taken_as_resolved": "0.8 J/m²"}}, "failed": {"a work of adhesion's change between two substrates": "an error in a change of 0.68 J/m², against a bar of 0.45 and 0.60 for predicting no change"}}, "work_of_adhesion_J_per_m2": 0.83, "work_to_part_J_per_m2": 0.83, "work_to_part_before_sides_relax_J_per_m2": 1.02, "work_to_part_by_PET_MAD_J_per_m2": 0.42, "given_back_as_sides_relax_J_per_m2": {"film": 0.05, "ceramic": 0.14}, "contact_angle_degrees": 114, "metal_surface_energy_J_per_m2": 1.39, "ceramic_surface_energy_mean_of_both_faces_J_per_m2": 1.08, "first_layer_above_highest_ceramic_atom_angstrom": 2.46, "first_layer_to_nearest_ceramic_atom": {"Au–O": {"least_angstrom": 2.26, "mean_angstrom": 3.14, "film_atoms": 13, "film_atoms_near_the_least": 2, "near_means_within_angstrom": 0.35}, "Au–La": {"least_angstrom": 3.03, "mean_angstrom": 3.52, "film_atoms": 13, "film_atoms_near_the_least": 3, "near_means_within_angstrom": 0.35}, "Au–Si": {"least_angstrom": 3.3, "mean_angstrom": 4.03, "film_atoms": 13, "film_atoms_near_the_least": 4, "near_means_within_angstrom": 0.35}}, "in_the_top_angstrom_of_a_cell_of_the_bare_face": "6 O, 2 La and 2 Si", "area_angstrom2": 104.9, "film_principal_strains": [0.0096, -0.0488], "angle_as_laid_between_film_shortest_in_plane_bond_and_face_shortest_repeat_degrees": 12.0, "k_mesh": [3, 3, 1], "electron_barrier_with_HSE06_edges_eV": 3.66, "ceramic_HSE06_gap_on_its_mesh_eV": 6.28, "barrier_range_over_the_middle_atoms_eV": 0.77, "barrier_definition": "The bulk's HSE06 conduction edge, lined up on the electrostatic potential at the slab's middle atoms, less the slab's r²SCAN+rVV10 Fermi level. The range is the span of those atoms' line-ups. That span is between single sites of a thin, relaxed slab, and isn't the mean's error. In 173 test designs the innermost atoms alone moved the mean by at most about 0.25 eV.", "bulk_HSE06_and_r2SCAN_edges_seconds_on_16_CPUs": 377, "crystals": ["La₂SiO₅ is indexed in P21/c, with a = 9.288 Å, b = 7.463 Å, c = 7.031 Å, β = 108.5°, as DFT relaxed it. It started from the Materials Project's entry mp-5152, which PET-MAD relaxed first."], "structure_relaxed_by_PET_MAD": {"cell_angstrom": [[-7.463, 7.031, 0.0], [-7.463, -7.031, 0.0], [0.0, 0.0, 26.895]], "elements": ["O", "O", "O", "O", "La", "La", "La", "La", "O", "O", "O", "O", "Si", "Si", "Si", "Si", "O", "O", "O", "O", "O", "O", "O", "O", "O", "O", "O", "O", "La", "La", "La", "La", "La", "La", "La", "La", "O", "O", "O", "O", "O", "O", "O", "O", "O", "O", "O", "O", "Si", "Si", "Si", "Si", "O", "O", "O", "O", "La", "La", "La", "La", "O", "O", "O", "O", "Au", "Au", "Au", "Au", "Au", "Au", "Au", "Au", "Au", "Au", "Au", "Au", "Au", "Au", "Au", "Au", "Au", "Au", "Au", "Au", "Au", "Au", "Au", "Au", "Au", "Au", "Au", "Au", "Au", "Au", "Au", "Au", "Au", "Au", "Au", "Au", "Au", "Au", "Au", "Au", "Au", "Au", "Au", "Au", "Au", "Au", "Au", "Au", "Au", "Au", "Au", "Au"], "positions_angstrom": [[-9.522, -3.655, 5.5], [-9.522, 3.376, 5.5], [-9.131, -0.139, 5.501], [-1.668, -0.139, 5.501], [-4.406, 3.272, 5.561], [-4.406, -3.76, 5.561], [-14.246, -0.244, 5.561], [-6.784, -0.244, 5.561], [-11.643, -1.433, 5.518], [-4.18, -1.433, 5.518], [-7.01, 2.082, 5.517], [-7.01, -4.949, 5.517], [-8.054, -3.838, 6.141], [-8.054, 3.194, 6.141], [-10.6, -0.322, 6.142], [-3.137, -0.322, 6.142], [-4.153, 1.001, 6.192], [-11.616, 1.001, 6.192], [-7.038, 4.517, 6.192], [-7.038, -2.514, 6.192], [-8.333, -4.089, 7.774], [-8.333, 2.943, 7.774], [-10.321, -0.572, 7.774], [-2.858, -0.572, 7.774], [-14.023, -0.21, 7.823], [-6.56, -0.21, 7.823], [-4.633, 3.306, 7.822], [-4.633, -3.725, 7.822], [-4.654, 0.99, 8.697], [-12.117, 0.99, 8.697], [-6.54, 4.506, 8.697], [-6.54, -2.526, 8.697], [-0.954, 0.769, 9.023], [-8.414, 0.751, 9.006], [-10.253, -2.755, 9.054], [-10.238, 4.274, 8.984], [-2.841, 1.961, 9.824], [-10.295, 1.95, 9.809], [-8.359, -1.565, 9.816], [-8.366, 5.475, 9.809], [-12.217, -1.257, 9.973], [-4.638, -1.28, 9.836], [-6.54, 2.244, 9.852], [-6.446, -4.795, 9.97], [-7.922, -6.293, 11.453], [-7.918, 0.792, 11.468], [-10.766, -2.733, 11.488], [-3.287, -2.767, 11.45], [-11.764, -1.414, 11.574], [-4.335, -1.468, 11.47], [-6.871, 2.085, 11.484], [-6.915, -4.975, 11.564], [-7.992, -3.815, 11.958], [-7.913, 3.266, 11.946], [-10.693, -0.243, 11.971], [-3.3, -0.3, 11.973], [-8.162, -1.507, 12.191], [-8.305, 5.561, 12.154], [-3.054, 2.027, 12.201], [-10.333, 2.029, 12.152], [-5.657, 5.514, 12.464], [-5.784, -1.651, 12.138], [-5.439, 1.952, 12.197], [-13.046, 1.875, 12.476], [-8.37, 5.239, 15.188], [-4.273, 0.36, 15.089], [-3.709, -2.328, 15.05], [-7.713, 2.56, 15.054], [-7.12, -0.12, 15.093], [-6.552, -2.819, 15.054], [-5.979, -5.531, 14.716], [-10.54, 2.038, 15.195], [-9.966, -0.666, 15.018], [-9.429, -3.384, 15.019], [-1.418, 0.928, 15.011], [-12.916, -1.273, 14.749], [-4.846, 3.055, 15.03], [0.42, -0.097, 17.038], [-3.104, 2.047, 17.194], [-2.539, -0.655, 17.236], [-6.523, 4.226, 17.156], [-5.984, 1.5, 17.204], [-5.422, -1.238, 17.21], [-4.893, -3.972, 17.17], [-9.436, 3.643, 17.276], [-8.866, 0.914, 17.231], [-8.312, -1.794, 17.199], [-7.691, -4.488, 17.13], [-11.792, 0.357, 17.081], [-11.19, -2.292, 17.108], [-8.292, 5.27, 19.345], [-4.273, 0.402, 19.345], [-3.699, -2.302, 19.345], [-7.718, 2.566, 19.345], [-7.144, -0.139, 19.345], [-6.57, -2.843, 19.345], [-5.996, -5.547, 19.345], [-10.588, 2.025, 19.345], [-10.014, -0.679, 19.345], [-9.44, -3.384, 19.345], [-1.403, 0.943, 19.345], [-12.884, -1.22, 19.345], [-4.848, 3.107, 19.345], [0.319, -0.138, 21.395], [-3.125, 2.025, 21.395], [-2.551, -0.679, 21.395], [-6.57, 4.188, 21.395], [-5.996, 1.484, 21.395], [-5.422, -1.22, 21.395], [-4.848, -3.925, 21.395], [-9.44, 3.648, 21.395], [-8.866, 0.943, 21.395], [-8.292, -1.761, 21.395], [-7.718, -4.466, 21.395], [-11.736, 0.402, 21.395], [-11.162, -2.302, 21.395]]}, "structure_relaxed_by_DFT": {"cell_angstrom": [[-7.463, 7.031, 0.0], [-7.463, -7.031, 0.0], [0.0, 0.0, 26.895]], "elements": ["O", "O", "O", "O", "La", "La", "La", "La", "O", "O", "O", "O", "Si", "Si", "Si", "Si", "O", "O", "O", "O", "O", "O", "O", "O", "O", "O", "O", "O", "La", "La", "La", "La", "La", "La", "La", "La", "O", "O", "O", "O", "O", "O", "O", "O", "O", "O", "O", "O", "Si", "Si", "Si", "Si", "O", "O", "O", "O", "La", "La", "La", "La", "O", "O", "O", "O", "Au", "Au", "Au", "Au", "Au", "Au", "Au", "Au", "Au", "Au", "Au", "Au", "Au", "Au", "Au", "Au", "Au", "Au", "Au", "Au", "Au", "Au", "Au", "Au", "Au", "Au", "Au", "Au", "Au", "Au", "Au", "Au", "Au", "Au", "Au", "Au", "Au", "Au", "Au", "Au", "Au", "Au", "Au", "Au", "Au", "Au", "Au", "Au", "Au", "Au", "Au", "Au"], "positions_angstrom": [[-9.522, -3.655, 5.5], [-9.522, 3.376, 5.5], [-9.131, -0.139, 5.501], [-1.668, -0.139, 5.501], [-4.406, 3.272, 5.561], [-4.406, -3.76, 5.561], [-14.246, -0.244, 5.561], [-6.784, -0.244, 5.561], [-11.643, -1.433, 5.518], [-4.18, -1.433, 5.518], [-7.01, 2.082, 5.517], [-7.01, -4.949, 5.517], [-8.054, -3.838, 6.141], [-8.054, 3.194, 6.141], [-10.6, -0.322, 6.142], [-3.137, -0.322, 6.142], [-4.153, 1.001, 6.192], [-11.616, 1.001, 6.192], [-7.038, 4.517, 6.192], [-7.038, -2.514, 6.192], [-8.333, -4.089, 7.774], [-8.333, 2.943, 7.774], [-10.321, -0.572, 7.774], [-2.858, -0.572, 7.774], [-14.023, -0.21, 7.823], [-6.56, -0.21, 7.823], [-4.633, 3.306, 7.822], [-4.633, -3.725, 7.822], [-4.654, 0.99, 8.697], [-12.117, 0.99, 8.697], [-6.54, 4.506, 8.697], [-6.54, -2.526, 8.697], [-0.951, 0.765, 8.97], [-8.401, 0.757, 8.974], [-10.252, -2.753, 8.996], [-10.248, 4.276, 8.945], [-2.833, 1.965, 9.805], [-10.287, 1.961, 9.808], [-8.366, -1.548, 9.8], [-8.374, 5.476, 9.81], [-12.204, -1.25, 9.966], [-4.654, -1.277, 9.861], [-6.521, 2.264, 9.902], [-6.459, -4.799, 9.972], [-7.955, -6.282, 11.467], [-7.905, 0.796, 11.495], [-10.75, -2.728, 11.487], [-3.284, -2.755, 11.471], [-11.761, -1.42, 11.562], [-4.356, -1.474, 11.491], [-6.858, 2.09, 11.528], [-6.927, -4.979, 11.56], [-7.99, -3.816, 11.986], [-7.905, 3.256, 12.031], [-10.706, -0.25, 12.006], [-3.344, -0.297, 12.022], [-8.208, -1.506, 12.138], [-8.34, 5.558, 12.115], [-2.993, 2.028, 12.141], [-10.327, 2.029, 12.111], [-5.668, 5.508, 12.438], [-5.797, -1.677, 12.181], [-5.435, 1.985, 12.282], [-13.05, 1.871, 12.464], [-8.372, 5.26, 15.127], [-4.267, 0.338, 14.945], [-3.698, -2.344, 14.952], [-7.72, 2.585, 14.942], [-7.139, -0.099, 14.972], [-6.548, -2.795, 14.902], [-5.984, -5.526, 14.673], [-10.531, 2.029, 15.13], [-9.973, -0.669, 14.924], [-9.437, -3.379, 14.924], [-1.424, 0.936, 14.937], [-12.905, -1.29, 14.678], [-4.854, 3.032, 14.844], [0.424, -0.09, 16.928], [-3.127, 2.053, 17.035], [-2.565, -0.646, 17.105], [-6.514, 4.224, 17.009], [-5.972, 1.508, 17.035], [-5.428, -1.234, 17.046], [-4.904, -3.966, 17.027], [-9.434, 3.649, 17.148], [-8.841, 0.916, 17.098], [-8.301, -1.794, 17.051], [-7.689, -4.477, 16.987], [-11.781, 0.356, 16.972], [-11.2, -2.3, 16.957], [-8.288, 5.272, 19.164], [-4.27, 0.404, 19.164], [-3.696, -2.3, 19.164], [-7.714, 2.567, 19.164], [-7.14, -0.137, 19.164], [-6.566, -2.841, 19.164], [-5.992, -5.546, 19.164], [-10.585, 2.026, 19.164], [-10.011, -0.678, 19.164], [-9.437, -3.382, 19.164], [-1.4, 0.945, 19.164], [-12.881, -1.219, 19.164], [-4.844, 3.108, 19.164], [0.323, -0.137, 21.214], [-3.122, 2.027, 21.214], [-2.548, -0.678, 21.214], [-6.566, 4.19, 21.214], [-5.992, 1.486, 21.214], [-5.418, -1.219, 21.214], [-4.844, -3.923, 21.214], [-9.437, 3.649, 21.214], [-8.862, 0.945, 21.214], [-8.288, -1.76, 21.214], [-7.714, -4.464, 21.214], [-11.733, 0.404, 21.214], [-11.159, -2.3, 21.214]]}, "notes_on_the_results": {"warnings": ["The ceramic's top, from which the height is taken, is at its highest O, and 0.27 Å above the bare face's. Of the atoms in its outer 1 Å, 3 of 12 O have risen by 0.10 to 0.27 Å and 3 of 12 O have sunk by 0.11 to 0.14 Å. The rest have kept their heights within 0.1 Å."]}, "run_times": ["search of a film's placings with PET-MAD (116 atoms): 99 s on 16 vCPUs (AMD EPYC).", "r²SCAN+rVV10 relaxation of a slab, 5 runs (52 to 116 atoms): 49 to 1,016 s each on 16 vCPUs (AMD EPYC, Intel Xeon).", "r²SCAN+rVV10 levels of a slab (116 atoms): 156 s on 16 vCPUs (AMD EPYC)."]}